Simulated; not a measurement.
{"formula": "BeS", "space_group": "F-43m", "property": "shifts of the vibrations at Γ with pressure", "method": {"name": "harmonic modes at Γ, from force constants by perturbation theory in r²SCAN, in cells with 2% less and more volume, with the shape and atoms relaxed", "program": "The DFT code, with our own scripts for the modes and their slopes", "known_error": "In our tests on 14 insulators without moments, half of 62 measured slopes, all under 10 cm⁻¹ per GPa, were met within 0.4, and nine in ten within 1.1."}, "notes": ["A Grüneisen parameter is −d ln ν/d ln V, and a slope is that times the frequency over the bulk modulus, both at zero pressure and 0 K.", "Polar modes are taken at their transverse frequencies.", "In our tests, two codes' Grüneisen parameters differed by up to 0.15 for lines above 170 cm⁻¹, and mostly by up to 0.4 for those from 90 to 150, and none under 90 was compared.", "The remaining notes are on the crystal's structure and ground state.", "The gap in r²SCAN is typically 20 to 30% too narrow, by our tests."], "values": {"highest_mode_slope_cm-1_per_GPa": 8.6, "highest_mode_gruneisen_parameter": 1.49, "least_gruneisen_parameter_of_modes_from_50_cm-1": 1.49, "modes": [{"frequency_cm-1": 564, "symmetry": "T2", "allowed_in": "Raman and infrared", "gruneisen_parameter": 1.49, "slope_cm-1_per_GPa": 8.6, "kinetic_energy_and_motion": "Be 78%, S 22%"}], "bulk_modulus_GPa": 97}, "measured": ["Measured: bulk modulus 105 GPa."], "structure": {"cell": {"a": 4.869}, "sites": [["Be", "4a", 0, 0, 0], ["S", "4c", 0.25, 0.25, 0.25]], "relaxed_in": "r²SCAN", "starting_structure": "a measured one from the Crystallography Open Database"}, "ground_state": {"method": "r²SCAN", "program": "dft", "energy_above_hull_meV_per_atom": 0, "magnetic_order": "none"}, "notes_on_the_results": {"notes": ["A separate calculation of its harmonic spectrum, by frozen waves, found no imaginary mode at its own wavevectors."]}, "run_times": {"this_property": ["r²SCAN relaxation in a fixed cell, 3 runs (2 atoms, 11×11×11 k-mesh, 1 step): 4 to 5 s each on 4 vCPUs (Intel Xeon), summing to 13 s.", "r²SCAN DFPT Γ-point phonons with their ground state, 3 runs (2 atoms, 7×7×7 k-mesh): 2 s each on 4 vCPUs (AMD EPYC), summing to 6 s.", "Together these used 76 vCPU-seconds."]}}